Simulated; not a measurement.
{"subject": "Diffusion of Al in place of Si, with one Si vacancy, along the coincidence interface of tetragonal MoSi2(110) with β-Si3N4(0001)", "series": ["Vacancies, alone or with a guest, diffusing along the coincidence interface of tetragonal MoSi2(110) with β-Si3N4(0001), in which the moving element changes", "Diffusion of Al in place of Si, with one Si vacancy, along interfaces of MoSi2 (C11b), in which the liner or cap changes"], "method": "Plane-wave PAW r²SCAN, at a cutoff of 510 eV, with no spin–orbit coupling, zero-point energy, tunnelling or entropy. The periodic cell has 110 sites and one defect, 7.8 Å from its images. Its size is fixed, as are the atoms at its second interface, 13.6 Å away through the MoSi2 and 12.1 Å on the other side. The perfect crystal's cell has 81 sites, and meshes that are about as dense. The perfect crystal's lowest form was also relaxed in r²SCAN in a cell of 432 sites. That changes its lowest energy by -0.74 eV in r²SCAN, -0.63 eV in PBEsol and -0.62 eV in RPBE, and the segregation energies count from there. The perfect crystal's barriers are still the smaller cell's. A learned potential proposed the defect's forms and the hops between them, some of several atoms at once, from 4.5 Å into the MoSi2, where heights are negative, to 1.0 Å beyond the interface. Any Si site of the Si3N4 in that zone counted as the wire's do. The guest wasn't tried on the other sites of the Si3N4 or inside that, where it may lie lower. An optimiser of ours then relaxed on r²SCAN's forces the forms that might be lowest, and the forms and saddles of the lowest routes, aiming at 0.03 eV/Å, on 6 k-points and with a Gaussian smearing of 0.25 eV. Those runs had no spin. It passed by those of the host's hops that the potential, corrected by the case's DFT results, put about 0.3 eV or more under their route's top. For some lesser hop it found only a path that stays under the route's top, and no saddle. Hops in which atoms pass from site to site in a ring round the cell, or that take an antisite about half its width from the rest of the defect, were left out. Each relaxed hop was traced from end to end, in steps that move no atom by more than about 1 Å, so a short one may have no points but its ends and its top. No frequencies were calculated. Each energy is a single point on 42 k-points, with a search for lower electronic states, extrapolated from a smearing of 0.15 eV. There the program solves a few k-points and interpolates to the rest, and the search's trials take a coarser mesh. The other methods are such single points on r²SCAN's deciding structures, on 42 k-points, scaled to their own volume of MoSi2: PBEsol (480 eV, lengths × 0.9978) and RPBE (480 eV, lengths × 1.0101). Lengths, charges and moments are r²SCAN's. A route is a chain of hops that carries Al on without end, at least partly along the named direction, and its migration barrier is its highest point over that defect's lowest form. A guest and its vacancy or extra atom travel together, within about half the cell's width, so routes on which they part are left out. Of the host's atoms only Si was sent from site to site, so forms and routes with antisites weren't sought, though any that turned up count. They could raise or lower the barrier. Each migration barrier counts from the lowest state in its own cell, so where the interface binds the mover it can have a higher one than the crystal and still carry more.", "known_errors": "In random cases without a gap, a second search, twice as hard and on another potential, changed the easiest direction's value by 0.03 eV on average (2% of the mean value), and by over 0.1 eV in 4 of 32, and the other direction's by 0.02 eV on average (1% of the mean value), and by over 0.1 eV in 3 of 32. In tests, mostly of metals' grain boundaries, a new search in a cell of about twice the area changed the easiest direction's value by 0.15 eV on average (8% of the mean value), and by over 0.1 eV in 7 of 12, and the other direction's by 0.13 eV on average (6% of the mean value), and by over 0.1 eV in 3 of 11. One ordered boundary or interface at 0 K isn't a real one, which is more disordered and has many routes. In MoSi2 and WSi2 a defect's energy can converge slowly with the cell's size. So a weak binding's sign may differ at a lower coverage. ", "lab_check": "This sort missed its lab check, of activation energies along wires' interfaces. Differences between liners or caps were off by 0.39 eV, or 128% of their measured size. Real liners and caps are often amorphous, and ours are crystals.", "clean_interface": {"method": "r²SCAN", "surface_cells_of_wire_and_partner": [3, 1], "angle_between_their_shortest_lattice_vectors_deg": 29.9, "wire_strain_percent": 0, "partner_principal_strains_percent": [3.1, 2.8], "wire_thickness_A": 13.6, "partner_thickness_A": 12.1, "wire_atoms_in_a_full_layer": 9, "wire_atoms_added_at_the_interface": 0, "wires_outer_layers": [{"atoms": 9, "spacing_from_the_partners_first_layer_A": 2.05}], "pairs_across_the_interface": {"Mo-N": {"shortest_A": 2.8}, "Mo-Si": {"shortest_A": 2.46, "within_3.18_A": {"pairs_per_nm2": 5.6, "mean_A": 2.51}}, "Si-N": {"shortest_A": 1.77, "within_2.18_A": {"pairs_per_nm2": 7.5, "mean_A": 1.89}}, "Si-Si": {"shortest_A": 2.51, "within_2.66_A": {"pairs_per_nm2": 7.5, "mean_A": 2.57}}}, "work_of_parting_one_layer_within_the_wire_J_m2": 3.57, "found_by": "learned potentials' searches over translations and the number of the wire's formula units, with the lowest forms relaxed in r²SCAN. The orientation and termination were chosen, and the interface was kept sharp."}, "in_the_perfect_crystal": [{"defect": "Al in place of Si, with one Si vacancy", "searched": {"PET-MAD": {"starts": 42, "forms": 11, "paths": 26}, "r²SCAN": {"forms": 10, "paths": 2, "further_tops_looked_at": 1}}, "forms": [{"form": "A", "Al": {"neighbours_A": {"Si": [2.56, 2.56, 2.64, 2.72, 2.95, 2.95, 3.31, 3.31], "Mo": [2.6, 2.63, 2.7, 2.7, 2.83]}, "next_atom_beyond_those_A": 4.03, "Voronoi_volume_A3": 15.2, "from_the_nearest_Si_site_A": 0.2, "Bader_charge_e": 1.85}, "emptiest_Si_site_before_it_was_emptied": {"neighbours_A": {"Si": [2.58, 2.63, 2.63, 2.63, 2.63, 3.2, 3.2, 3.2, 3.2], "Mo": [2.6, 2.6, 2.6, 2.6, 2.62]}, "next_atom_beyond_those_A": 4.11, "Voronoi_volume_A3": 13.4}, "nearest_atom_to_that_site_now_A": 2.43, "Al_to_that_A": 2.43, "over_the_lowest_form_eV": {"r²SCAN": 0.0}}, {"form": "B", "Al": {"neighbours_A": {"Si": [2.59, 2.61, 2.62, 2.62, 2.62, 3.17, 3.18, 3.18, 3.19], "Mo": [2.63, 2.65, 2.66, 2.66, 2.66]}, "next_atom_beyond_those_A": 4.12, "Voronoi_volume_A3": 13.6, "from_the_nearest_Si_site_A": 0.02, "Bader_charge_e": 1.95}, "emptiest_Si_site_before_it_was_emptied": {"neighbours_A": {"Si": [2.58, 2.63, 2.63, 2.63, 2.63, 3.2, 3.2, 3.2, 3.2], "Mo": [2.6, 2.6, 2.6, 2.6, 2.62]}, "next_atom_beyond_those_A": 4.11, "Voronoi_volume_A3": 13.4}, "nearest_atom_to_that_site_now_A": 2.46, "Al_to_that_A": 6.41, "over_the_lowest_form_eV": {"r²SCAN": 0.04}}, {"form": "C", "Al": {"neighbours_A": {"Si": [2.59, 2.61, 2.61, 2.62, 2.65, 3.15, 3.15, 3.2, 3.2], "Mo": [2.61, 2.64, 2.67, 2.67, 2.68]}, "next_atom_beyond_those_A": 4.12, "Voronoi_volume_A3": 13.6, "from_the_nearest_Si_site_A": 0.04, "Bader_charge_e": 1.95}, "emptiest_Si_site_before_it_was_emptied": {"neighbours_A": {"Si": [2.58, 2.63, 2.63, 2.63, 2.63, 3.2, 3.2, 3.2, 3.2], "Mo": [2.6, 2.6, 2.6, 2.6, 2.62]}, "next_atom_beyond_those_A": 4.11, "Voronoi_volume_A3": 13.4}, "nearest_atom_to_that_site_now_A": 2.45, "Al_to_that_A": 4.48, "over_the_lowest_form_eV": {"r²SCAN": 0.06}}, {"form": "D", "Al": {"neighbours_A": {"Si": [2.57, 2.57, 2.57, 2.63, 2.63, 3.17, 3.17, 3.28], "Mo": [2.64, 2.64, 2.65, 2.68, 2.68]}, "next_atom_beyond_those_A": 4.01, "Voronoi_volume_A3": 13.7, "from_the_nearest_Si_site_A": 0.05, "Bader_charge_e": 1.93}, "emptiest_Si_site_before_it_was_emptied": {"neighbours_A": {"Si": [2.58, 2.63, 2.63, 2.63, 2.63, 3.2, 3.2, 3.2, 3.2], "Mo": [2.6, 2.6, 2.6, 2.6, 2.62]}, "next_atom_beyond_those_A": 4.11, "Voronoi_volume_A3": 13.4}, "nearest_atom_to_that_site_now_A": 2.46, "Al_to_that_A": 3.16, "over_the_lowest_form_eV": {"r²SCAN": 0.18}}], "main_hops": [{"hop": 1, "between_forms": ["A", "A"], "atoms_that_move_A": [["Al", 2.23]], "Al_at_the_top": {"neighbours_A": {"Mo": [2.43, 2.43], "Si": [2.58, 2.58, 2.58, 2.58]}, "next_atom_beyond_those_A": 3.23, "Voronoi_volume_A3": 16.6, "Bader_charge_e": 1.91}, "top_over_its_two_ends_eV": {"r²SCAN": [0.51, 0.51]}, "top_over_the_lowest_form_eV": {"r²SCAN": 0.51}}, {"hop": 2, "between_forms": ["A", "D"], "atoms_that_move_A": [["Si", 2.35]], "Si_at_the_top": {"neighbours_A": {"Mo": [2.36, 2.38], "Si": [2.54, 2.58, 2.65], "Al": [2.61]}, "next_atom_beyond_those_A": 3.1, "Voronoi_volume_A3": 16.5, "Bader_charge_e": -0.12}, "top_over_its_two_ends_eV": {"r²SCAN": [0.6, 0.42]}, "top_over_the_lowest_form_eV": {"r²SCAN": 0.6}}], "lowest_route_in_any_direction": {"hops_in_a_repeat": 10, "repeat_A": 4.53, "highest_hop": 2, "migration_barrier_eV": {"r²SCAN": 0.6, "PBEsol": 0.62, "RPBE": 0.56}}}], "at_the_interface": [{"defect": "Al in place of Si, with one Si vacancy", "searched": {"PET-MAD": {"starts": 164, "forms": 160, "paths": 719}, "r²SCAN": {"forms": 56, "paths": 19, "further_tops_looked_at": 46}}, "forms": [{"form": "A", "Al": {"height_A": -0.67, "neighbours_A": {"N": [1.86]}, "next_atom_beyond_those_A": 2.49, "Voronoi_volume_A3": 15.4, "from_the_nearest_Si_site_A": 0.2, "Bader_charge_e": 1.94}, "emptiest_Si_site_before_it_was_emptied": {"height_A": -1.03, "neighbours_A": {"N": [2.1], "Mo": [2.5, 2.61, 2.69, 2.7], "Si": [2.58, 2.61, 2.66, 2.69, 2.75]}, "next_atom_beyond_those_A": 2.96, "Voronoi_volume_A3": 13.2}, "nearest_atom_to_that_site_now_A": 2.11, "Al_to_that_A": 3.27, "over_the_lowest_form_eV": {"r²SCAN": 0.0}}, {"form": "B", "Al": {"height_A": -1.0, "neighbours_A": {"N": [2.07]}, "next_atom_beyond_those_A": 2.61, "Voronoi_volume_A3": 13.3, "from_the_nearest_Si_site_A": 0.15, "Bader_charge_e": 2.02}, "emptiest_Si_site_before_it_was_emptied": {"height_A": -1.24, "neighbours_A": {"Si": [2.48, 2.53, 2.54, 2.77, 2.98], "Mo": [2.54, 2.55, 2.58, 2.73]}, "next_atom_beyond_those_A": 3.16, "Voronoi_volume_A3": 15.1}, "nearest_atom_to_that_site_now_A": 2.24, "Al_to_that_A": 4.34, "over_the_lowest_form_eV": {"r²SCAN": 0.16}}, {"form": "C", "Al": {"height_A": -0.63, "neighbours_A": {"N": [1.93]}, "next_atom_beyond_those_A": 2.53, "Voronoi_volume_A3": 17.7, "from_the_nearest_Si_site_A": 1.18, "Bader_charge_e": 1.74}, "emptiest_Si_site_before_it_was_emptied": {"height_A": -1.25, "neighbours_A": {"Si": [2.49, 2.5, 2.58, 2.73], "Mo": [2.53, 2.59, 2.65, 2.65]}, "next_atom_beyond_those_A": 3.05, "Voronoi_volume_A3": 15.3}, "nearest_atom_to_that_site_now_A": 1.49, "Al_to_that_A": 1.49, "over_the_lowest_form_eV": {"r²SCAN": 0.68}}, {"form": "D", "Al": {"height_A": 0.14, "neighbours_A": {"N": [1.95, 2.16]}, "next_atom_beyond_those_A": 2.56, "Voronoi_volume_A3": 15.6, "from_the_nearest_Si_site_A": 1.57, "Bader_charge_e": 1.79}, "emptiest_Si_site_before_it_was_emptied": {"height_A": -3.34, "neighbours_A": {"Mo": [2.56, 2.6, 2.61, 2.62, 2.64], "Si": [2.59, 2.62, 2.62, 2.64, 2.98, 3.01, 3.05, 3.21, 3.22]}, "next_atom_beyond_those_A": 4.01, "Voronoi_volume_A3": 13.7}, "nearest_atom_to_that_site_now_A": 2.32, "Al_to_that_A": 4.53, "over_the_lowest_form_eV": {"r²SCAN": 1.57}}, {"form": "E", "Al": {"height_A": 0.14, "neighbours_A": {"N": [1.94, 2.17]}, "next_atom_beyond_those_A": 2.61, "Voronoi_volume_A3": 15.3, "from_the_nearest_Si_site_A": 1.54, "Bader_charge_e": 1.82}, "emptiest_Si_site_before_it_was_emptied": {"height_A": -3.36, "neighbours_A": {"Si": [2.5, 2.56, 2.62, 2.64, 2.64], "Mo": [2.57, 2.61, 2.62, 2.62, 2.64]}, "next_atom_beyond_those_A": 3.19, "Voronoi_volume_A3": 13.3}, "nearest_atom_to_that_site_now_A": 2.48, "Al_to_that_A": 3.71, "over_the_lowest_form_eV": {"r²SCAN": 1.63}}], "main_hops": [{"hop": 1, "between_forms": ["C", "E"], "atoms_that_move_A": [["Si", 2.77], ["Al", 1.05]], "Al_at_the_top": {"height_A": 0.13, "neighbours_A": {"N": [1.96, 2.15]}, "next_atom_beyond_those_A": 2.43, "Voronoi_volume_A3": 14.3, "Bader_charge_e": 1.97, "moment_muB": 0.02}, "top_over_its_two_ends_eV": {"r²SCAN": [1.39, 0.43]}, "top_over_the_lowest_form_eV": {"r²SCAN": 2.07}}, {"hop": 2, "between_forms": ["one that isn't listed", "one that isn't listed"], "atoms_that_move_A": [["Si", 2.44]], "Si_at_the_top": {"height_A": -3.29, "neighbours_A": {"Mo": [2.38, 2.38, 2.4, 2.45]}, "next_atom_beyond_those_A": 3.08, "Voronoi_volume_A3": 17.5, "Bader_charge_e": -0.07, "moment_muB": 0.0}, "top_over_the_lowest_form_eV": {"r²SCAN": 2.37}}, {"hop": 3, "between_forms": ["D", "E"], "atoms_that_move_A": [["Si", 2.47]], "Si_at_the_top": {"height_A": -2.84, "neighbours_A": {"Mo": [2.43, 2.43, 2.67, 2.91], "Si": [2.54, 2.94, 2.99]}, "next_atom_beyond_those_A": 3.4, "Voronoi_volume_A3": 18.3, "Bader_charge_e": -0.12, "moment_muB": 0.01}, "top_over_its_two_ends_eV": {"r²SCAN": [0.86, 0.8]}, "top_over_the_lowest_form_eV": {"r²SCAN": 2.44}}], "lowest_route_along_[-111]": {"hops_in_a_repeat": 18, "repeat_A": {"[-111]": 6.79, "the normal to [-111]": 3.92}, "highest_hop": 3, "migration_barrier_eV": {"r²SCAN": 2.44, "PBEsol": 2.11, "RPBE": 2.08}}, "lowest_route_along_the_normal_to_[-111]": {"hops_in_a_repeat": 18, "repeat_A": {"[-111]": 6.79, "the normal to [-111]": 3.92}, "highest_hop": 3, "migration_barrier_eV": {"r²SCAN": 2.44, "PBEsol": 2.11, "RPBE": 2.08}}}], "result": {"in the perfect crystal": {"migration_barrier_eV": {"r²SCAN": 0.6, "PBEsol": 0.62, "RPBE": 0.56}}, "along [-111]": {"migration_barrier_eV": {"r²SCAN": 2.44, "PBEsol": 2.11, "RPBE": 2.08}}, "along the normal to [-111]": {"migration_barrier_eV": {"r²SCAN": 2.44, "PBEsol": 2.11, "RPBE": 2.08}}, "segregation_energy_eV_negative_if_bound": {"r²SCAN": -0.51, "PBEsol": -0.27, "RPBE": -0.29}, "easiest_top_over_the_lowest_state_in_the_perfect_crystal_eV": {"r²SCAN": 1.92, "PBEsol": 1.84, "RPBE": 1.79}, "easiest_direction_less_the_perfect_crystal_eV": {"r²SCAN": 1.83, "PBEsol": 1.5, "RPBE": 1.52}, "agreement": "The methods agree on the sign. In r²SCAN, PBEsol and RPBE the migration barrier is higher along the interface. They span 0.33 eV, or 18% of the largest.", "with_the_segregation_energy_counted": {"about": "That difference plus the segregation energy is the change in the activation energy of the flux that this defect carries, while it's dilute and in equilibrium with the perfect crystal. A strongly bound one soon fills its sites, and then gains less. Another defect may carry more.", "easiest_direction_less_the_perfect_crystal_eV": {"r²SCAN": 1.32, "PBEsol": 1.23, "RPBE": 1.23}, "agreement": "The methods agree on the sign. In r²SCAN, PBEsol and RPBE that flux has a higher activation energy along the interface. They span 0.09 eV, or 7% of the largest."}, "log10_rates": {"about": "The common logarithm of (kT/h) exp(−E/kT), per second, with that migration barrier as E. The prefactor is assumed, and entropies and correlation are left out, so it may be off by a few powers of ten. It's for a defect that is already there.", "at_100_C": {"easiest direction": {"r²SCAN": -20.1, "PBEsol": -15.6, "RPBE": -15.2, "spread": 4.9}, "perfect crystal": {"r²SCAN": 4.8, "PBEsol": 4.5, "RPBE": 5.3, "spread": 0.8}}, "at_400_C": {"easiest direction": {"r²SCAN": -5.1, "PBEsol": -2.7, "RPBE": -2.4, "spread": 2.7}, "perfect crystal": {"r²SCAN": 8.7, "PBEsol": 8.5, "RPBE": 9.0, "spread": 0.5}}}}, "structures": {"of": "Al in place of Si, with one Si vacancy, at the interface, relaxed in r²SCAN", "cell_A": [[6.7653, 3.9183, 0.0], [-6.7868, 3.9183, 0.0], [-1.0811, -1.0037, 25.6823]], "interface_at_z_A": 12.84, "symbols": "Mo Mo Mo N N N N N N N N Si Si Si Si Si Si Si Si Si Si Si Si Mo Mo Mo Mo Mo Mo Mo Mo Mo Mo Mo Mo Mo Mo Mo N N N N N N N N N N N N N N N N N N N N N N N N Si Si Si Si Si Si Si Si Si Si Si Si Si Si Si Si Si Si Si Si Si Si Si Si Si Si Si Si Si Si Si Si Si Si Si Si Si Si Si Si Si Si Si Si Si Si Al", "lowest_form_A": [[5.3, 3.44, 0.5], [-3.77, 3.5, 0.37], [0.75, 3.45, 0.59], [2.17, 3.88, 22.61], [-4.62, 2.76, 22.4], [-0.24, 2.46, 22.42], [4.63, 2.5, 22.41], [-2.33, 3.89, 23.9], [-2.3, 1.15, 23.78], [0.05, 5.4, 23.95], [2.05, 1.28, 23.81], [0.76, 0.9, 0.51], [-2.58, 1.0, 25.52], [-1.41, 4.76, 0.24], [1.74, 1.27, 25.55], [3.09, 4.74, 0.55], [0.94, 5.97, 0.06], [1.09, 5.27, 22.54], [1.5, 2.25, 22.48], [3.91, 4.12, 22.48], [-1.15, 2.48, 23.9], [-1.73, 5.63, 23.9], [-4.08, 3.58, 23.82], [-0.39, 5.41, 2.72], [-2.64, 1.51, 2.74], [1.88, 1.48, 2.73], [0.74, 3.46, 4.98], [5.26, 3.46, 4.96], [-3.77, 3.46, 4.96], [1.86, 1.52, 7.19], [-0.39, 5.42, 7.22], [-2.65, 1.51, 7.21], [-3.83, 3.53, 9.44], [0.72, 3.48, 9.47], [5.25, 3.5, 9.43], [-2.78, 1.49, 11.71], [1.77, 1.91, 11.4], [-0.51, 5.53, 11.77], [2.21, 3.86, 13.94], [-4.51, 2.68, 13.82], [-0.21, 2.51, 13.95], [4.74, 2.57, 13.78], [-2.32, 3.9, 15.14], [-2.29, 1.06, 15.35], [0.14, 5.33, 15.28], [1.98, 1.32, 15.29], [2.19, 3.86, 16.71], [-4.57, 2.82, 16.69], [-0.28, 2.44, 16.73], [-2.1, 6.37, 16.67], [-2.33, 3.87, 18.12], [-2.31, 0.99, 18.17], [0.15, 5.32, 18.15], [1.96, 1.37, 18.15], [2.18, 3.87, 19.62], [-4.61, 2.83, 19.57], [-0.29, 2.43, 19.59], [4.68, 2.44, 19.56], [-2.34, 3.88, 21.06], [-2.32, 1.01, 21.02], [0.13, 5.31, 21.06], [1.96, 1.38, 21.02], [-4.89, 2.81, 2.65], [-0.39, 0.18, 2.65], [-0.39, 2.8, 2.71], [-2.65, 4.11, 2.57], [4.14, 2.79, 2.66], [1.88, 4.11, 2.7], [3.01, 4.78, 4.93], [0.73, 6.06, 4.93], [0.76, 0.85, 4.91], [-1.52, 2.16, 4.97], [-1.51, 4.77, 4.92], [3.0, 2.15, 4.94], [4.15, 2.84, 7.17], [1.86, 4.12, 7.23], [-4.91, 2.82, 7.21], [-0.4, 0.19, 7.22], [-0.38, 2.81, 7.23], [-2.67, 4.11, 7.22], [-1.5, 4.81, 9.5], [3.06, 2.19, 9.33], [2.97, 4.81, 9.52], [0.74, 6.08, 9.67], [0.71, 0.85, 9.42], [-1.58, 2.19, 9.53], [-0.63, 2.9, 12.27], [-2.67, 4.18, 11.55], [4.14, 2.69, 12.01], [-0.5, 0.42, 11.6], [1.1, 5.23, 13.81], [1.52, 2.23, 13.87], [3.95, 4.17, 13.92], [-1.27, 2.5, 15.29], [-1.61, 5.52, 15.18], [-4.06, 3.64, 15.22], [1.14, 5.3, 16.71], [1.48, 2.24, 16.71], [3.95, 4.06, 16.74], [-1.28, 2.44, 18.15], [-1.62, 5.5, 18.11], [-4.09, 3.68, 18.12], [1.13, 5.3, 19.61], [1.47, 2.25, 19.59], [3.95, 4.06, 19.6], [-1.28, 2.45, 21.02], [-1.63, 5.5, 21.01], [-4.11, 3.68, 21.0], [-5.1, 3.3, 12.18]], "top_of_the_easiest_route_A": [[5.3, 3.44, 0.5], [-3.77, 3.5, 0.37], [0.75, 3.45, 0.59], [2.17, 3.88, 22.61], [-4.62, 2.76, 22.4], [-0.24, 2.46, 22.42], [4.63, 2.5, 22.41], [-2.33, 3.89, 23.9], [-2.3, 1.15, 23.78], [0.05, 5.4, 23.95], [2.05, 1.28, 23.81], [0.76, 0.9, 0.51], [-2.58, 1.0, 25.52], [-1.41, 4.76, 0.24], [1.74, 1.27, 25.55], [3.09, 4.74, 0.55], [0.94, 5.97, 0.06], [1.09, 5.27, 22.54], [1.5, 2.25, 22.48], [3.91, 4.12, 22.48], [-1.15, 2.48, 23.9], [-1.73, 5.63, 23.9], [-4.08, 3.58, 23.82], [-0.37, 5.4, 2.7], [-2.62, 1.5, 2.73], [1.9, 1.48, 2.72], [0.77, 3.43, 4.96], [5.29, 3.44, 4.92], [-3.74, 3.44, 4.94], [1.91, 1.47, 7.15], [-0.35, 5.41, 7.13], [-2.62, 1.44, 7.13], [-3.84, 3.39, 9.44], [0.89, 3.42, 9.46], [5.33, 3.47, 9.34], [-2.53, 1.43, 11.51], [1.97, 1.48, 11.49], [-0.36, 5.41, 11.72], [2.18, 3.87, 13.8], [-4.76, 2.71, 13.9], [-0.18, 2.44, 13.94], [4.71, 2.46, 13.88], [-2.4, 3.9, 14.94], [-2.31, 1.01, 15.28], [0.08, 5.24, 15.39], [1.96, 1.34, 15.33], [2.17, 3.85, 16.69], [-4.61, 2.8, 16.71], [-0.34, 2.44, 16.7], [-2.12, 6.36, 16.74], [-2.36, 3.88, 18.09], [-2.34, 0.99, 18.14], [0.13, 5.31, 18.19], [1.91, 1.38, 18.15], [2.17, 3.87, 19.62], [-4.62, 2.83, 19.57], [-0.32, 2.43, 19.57], [4.67, 2.44, 19.58], [-2.35, 3.88, 21.05], [-2.33, 1.01, 21.01], [0.12, 5.31, 21.07], [1.95, 1.38, 21.02], [-4.88, 2.8, 2.65], [-0.38, 0.17, 2.64], [-0.38, 2.79, 2.7], [-2.63, 4.1, 2.56], [4.15, 2.78, 2.65], [1.9, 4.1, 2.7], [3.04, 4.75, 4.92], [0.76, 6.04, 4.93], [0.78, 0.83, 4.89], [-1.48, 2.14, 4.96], [-1.49, 4.74, 4.91], [3.04, 2.13, 4.93], [4.2, 2.75, 7.16], [1.89, 4.08, 7.2], [-4.87, 2.77, 7.2], [-0.36, 0.2, 7.16], [-0.37, 2.81, 7.33], [-2.6, 4.05, 7.3], [-1.48, 3.35, 10.0], [3.14, 2.01, 9.3], [3.06, 4.77, 9.4], [0.7, 5.99, 9.46], [0.78, 0.83, 9.37], [-0.34, 2.75, 12.18], [4.14, 2.81, 11.33], [1.97, 4.07, 11.8], [-4.97, 2.98, 12.13], [-0.31, 0.29, 11.5], [0.98, 5.21, 13.9], [1.55, 2.16, 13.84], [4.02, 4.14, 13.74], [-1.29, 2.43, 15.21], [-1.61, 5.54, 15.31], [-4.19, 3.63, 15.24], [1.13, 5.27, 16.76], [1.43, 2.24, 16.72], [3.93, 4.06, 16.7], [-1.32, 2.44, 18.14], [-1.63, 5.49, 18.17], [-4.12, 3.69, 18.14], [1.12, 5.3, 19.64], [1.44, 2.25, 19.6], [3.93, 4.06, 19.59], [-1.29, 2.45, 21.03], [-1.64, 5.5, 21.03], [-4.11, 3.68, 21.01], [-2.68, 4.77, 12.99]]}, "run_times": ["search for forms and paths on the learned potential PET-MAD (109 atoms): 1,955 s on 16 vCPUs (Intel Xeon).", "r²SCAN relaxations of forms, paths and saddles in the DFT code, 17 runs (109 atoms): 34 to 280 s each on one H100.", "force constants on the learned potential PET-MAD, from which DFT's optimiser starts, 12 runs (109 atoms): 44 to 334 s each on 8 vCPUs (AMD EPYC, AMD EPYC 9755, Intel Xeon).", "search for forms and paths on the learned potential PET-MAD, 17 runs (80 to 109 atoms): 3 to 1,596 s each on 8 vCPUs (AMD EPYC, AMD EPYC 9755, Intel Xeon).", "r²SCAN single point, with a search for lower electronic states, in the DFT code, 17 runs (80 to 110 atoms): 231 to 1,341 s each on 8 vCPUs (AMD EPYC, AMD EPYC 9755, Intel Xeon).", "r²SCAN single point, with a search for lower electronic states, in the DFT code, in which at least one calculation stopped for want of memory (109 atoms): 1,015 s on 8 vCPUs (AMD EPYC 9755).", "r²SCAN single point, with a search for lower electronic states, in the DFT code, 3 runs (109 to 432 atoms): 36 to 69 s each on one H100.", "PBEsol stresses of the perfect crystal, for its lattice, in the DFT code (3 atoms): 20 s on 16 vCPUs (AMD EPYC).", "PBEsol single point, with a search for lower electronic states, in the DFT code, 9 runs (80 to 110 atoms): 78 to 753 s each on 8 vCPUs (AMD EPYC, AMD EPYC 9755).", "RPBE stresses of the perfect crystal, for its lattice, in the DFT code (3 atoms): 19 s on 16 vCPUs (AMD EPYC).", "RPBE single point, with a search for lower electronic states, in the DFT code, 9 runs (80 to 110 atoms): 99 to 561 s each on 8 vCPUs (AMD EPYC, AMD EPYC 9755).", "r²SCAN relaxations of forms, paths and saddles in the DFT code, 7 runs (80 atoms): 156 to 542 s each on 8 vCPUs (AMD EPYC 9755, Intel Xeon 6975P-C).", "r²SCAN relaxation (80 atoms): 84 s on 8 vCPUs (AMD EPYC 9755).", "rev-vdW-DF2 stresses of the perfect crystal, for its lattice, in the DFT code (3 atoms): 36 s on 16 vCPUs (Intel Xeon).", "rev-vdW-DF2 single point, with a search for lower electronic states, in the DFT code, 2 runs (80 to 81 atoms): 112 to 160 s each on 8 vCPUs (AMD EPYC, AMD EPYC 9755).", "r²SCAN relaxation (431 atoms): 20 s on one H100.", "PBEsol single point, with a search for lower electronic states, in the DFT code, 2 runs (431 to 432 atoms): 22 to 35 s each on one H100.", "RPBE single point, with a search for lower electronic states, in the DFT code, 2 runs (431 to 432 atoms): 21 to 32 s each on one H100.", "rev-vdW-DF2 single point, with a search for lower electronic states, in the DFT code, 2 runs (431 to 432 atoms): 23 to 34 s each on one H100."]}